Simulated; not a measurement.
{"formula": "AlTi3S6", "space_group": "P-1", "property": "magnetic ground state among collinear orders", "method": {"name": "r²SCAN", "program": "dft", "known_error": "On insulators without a U in our tests, it told rightly whether a magnet has a net moment or is an antiferromagnet in 124 of 135, missed measured ordered moments by 0.4 μB on average, and gave an order to 9 of 22 that really have none. Its competing phases and elements may have used any of our builds. Put on one zero, their energies agreed within 0.13 meV per atom in nine of ten, but about one magnetic run in fifty ended in another state."}, "notes": ["The moments are spins alone, and a site's is that within a sphere whose radius is about 0.4 of its atom's shortest bond.", "A label such as Ti1 counts that element's sites, in the structure's order."], "caution": "Some of these results are doubtful; see the notes after them.", "structure": {"cell": {"a": 5.957, "b": 5.991, "c": 6.685, "alpha": 64.65, "beta": 63.93, "gamma": 60.26}, "sites": [["Al", "1a", 0, 0, 0], ["Ti", "1h", 0.5, 0.5, 0.5], ["Ti", "2i", 0.1605, 0.1999, 0.4788], ["S", "2i", 0.0868, 0.4041, 0.7608], ["S", "2i", 0.2394, 0.9102, 0.2551], ["S", "2i", 0.4044, 0.7637, 0.7474]], "relaxed_in": "r²SCAN", "starting_structure": "a calculated one from the Alexandria database"}, "values": {"magnetic_order": "antiferromagnetic", "kind_of_order_is_decided_in_this_method": true, "net_moment_μB_per_formula_unit": 0.0, "site_moments_μB": {"Ti1": [0.72, -0.72], "Ti2": [0.57, -0.57]}, "list_of_orders": [{"order": "parallel spins (0.5 μB on Ti)", "energy_meV_per_magnetic_atom": 0}, {"order": "the ground state's order (spins opposed in 4/9 of the Ti–Ti pairs at 3.43 Å and none at 5.68 Å)", "energy_meV_per_magnetic_atom": 4.4}, {"order": "spins opposed in none of the Ti–Ti pairs at 3.43 Å and all at 5.68 Å (0.5 μB on Ti)", "energy_meV_per_magnetic_atom": 4.9}, {"order": "spins opposed in 4/9 of the Ti–Ti pairs at 3.43 Å and all at 5.68 Å (0.4 μB on Ti)", "energy_meV_per_magnetic_atom": 5.0}]}, "ground_state": {"method": "r²SCAN", "program": "dft", "energy_above_hull_meV_per_atom": 59}, "notes_on_the_results": {"notes": ["By their coarse meshes of k-points, the list's energies can be several meV off.", "The crystal's relaxation began in space group R-3 with 10 atoms in the primitive cell, and didn't keep that symmetry.", "Spins are parallel out to 3.38 Å, and opposed in all of the Ti2–Ti2 pairs at 3.60 Å and in all of the Ti1–Ti2 pairs at 3.61 Å. The spins form (010) layers 1.5 to 2.0 Å apart, three up and three down.", "This is the lowest state found from 11 collinear starts. The list's distances and energies, per Ti, are from rougher runs with fewer k-points, on the structure to which parallel spins first relaxed. With the two compared states relaxed and with the full k-points, this state lies 16.2 meV per Ti below parallel spins. The list leaves out the state without moments, which lies at +13.7.", "This order ends lower than in the list, after a relaxation that strains the crystal by up to 1.7% and shifts atoms by up to 0.14 Å.", "Parallel spins gain 11.2 meV per Ti by a distortion that changes the crystal's symmetry, to which an opposed order led, and the comparison allows for that.", "Calculated moments can open a gap as narrow as this crystal's in one that is really a metal, as r²SCAN's do in TaSe₂, though a real gap may also be wider."]}}